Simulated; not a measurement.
{"formula": "In2Ga4Sn", "space_group": "Cmmm", "property": "plasma frequency and Fermi velocity", "method": {"name": "r²SCAN", "program": "The DFT code and BoltzTraP2 26.3.1", "known_error": "In our tests on 28 metals, its plasma frequencies missed the measured ones by 13% in the median and were mostly too high, most of all in the magnets Fe and FeSn, at 1.7 and 2.6 times the measured."}, "notes": ["BoltzTraP2 interpolated the bands from 11460 irreducible k-points. The sums over the Fermi surface are at 300 K, without spin–orbit coupling. The plasma frequency is Drude's, unscreened. All electrons are taken to have one mean free path λ, which isn't calculated. Correlations that make electrons heavier are left out.", "The remaining notes are on the crystal's structure and ground state.", "r²SCAN puts grey tin, the reference for Sn, about 0.1 eV per atom too far below white tin, the metal (against the real difference in Mehl et al., arXiv:2010.07168). So a metal's formation energy can be about 0.1 eV too high for each Sn atom, as our fit to measured intermetallics also finds, with a wide scatter. That changes its energy above the hull only where elemental Sn is a competing phase."], "caution": "The crystal's structure or ground state is in some doubt; see the notes after the results.", "structure": {"cell": {"a": 3.844, "b": 25.647, "c": 3.122}, "sites": [["In", "4i", 0, 0.2014, 0], ["Ga", "4i", 0, 0.0754, 0], ["Ga", "4j", 0, 0.3707, 0.5], ["Sn", "2c", 0.5, 0, 0.5]], "relaxed_in": "r²SCAN", "starting_structure": "a calculated one from the Alexandria database"}, "values": {"plasma_frequency_eV": 8.63, "rms_fermi_velocity_1e5_m_per_s": 12.3, "resistivity_times_mean_free_path_1e-16_ohm_m2": 8.66, "lowest_plasma_frequency_eV": 7.45, "highest_plasma_frequency_eV": 9.38, "resistivity_times_mean_free_path_along_best_axis_1e-16_ohm_m2": 7.49, "resistivity_times_mean_free_path_along_worst_axis_1e-16_ohm_m2": 11.0}, "ground_state": {"method": "r²SCAN", "program": "dft", "energy_above_hull_meV_per_atom": 131, "magnetic_order": "none"}, "notes_on_the_results": {"notes": ["The plasma frequency is 9.38 eV along c, 8.94 along a and 7.45 along b, with a root mean square of 8.63. On their own k-mesh, these sums have 0.41 states per eV and atom at the Fermi level.", "The resistivity times λ is 7.49 × 10⁻¹⁶ Ω m² along c, 8.16 along a and 11.0 along b, with a harmonic mean of 8.66.", "The remaining notes are on the crystal's structure and ground state.", "The crystal's relaxation moved far from the starting structure."]}, "run_times": {"this_property": ["r²SCAN single point with band energies (7 atoms, 288 k-points, bands at 107 k-points): 16 s on 4 vCPUs (AMD EPYC).", "r²SCAN single point with band energies, 15 runs (7 atoms, 288 k-points): from 10 s (bands at 243 k-points) to 50 s (bands at 2,292 k-points) on 16 vCPUs (AMD EPYC), summing to 6.2 min.", "BoltzTraP2, band interpolation and Boltzmann transport, 4 runs (7 atoms, 9 bands): from 16 s (107 irreducible k-points) to 28 s (1,581 irreducible k-points) on 4 vCPUs (AMD EPYC), summing to 94 s.", "BoltzTraP2, band interpolation and Boltzmann transport, 2 runs (7 atoms, 9 bands): 70 s (4,215 irreducible k-points) and 8.8 min (11,460 irreducible k-points) on 32 vCPUs (AMD EPYC).", "Together these used 7.1 vCPU-hours."]}}